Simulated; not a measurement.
{"formula": "VAl3", "space_group": "I4/mmm", "property": "vacancy", "of": {"defect": "Al vacancy", "charge": 0}, "method": {"name": "r²SCAN supercell, relaxed in a fixed cell", "program": "dft", "known_error": "In 25 pure metals the vacancy's energy was 0.3 eV from the measured one on average and up to 1.1 eV off; no alloy or metallic compound was checked, and of magnetic compounds only two oxides, whose O vacancies were 0.3 and 0.9 eV too high."}, "notes": ["An element's sites are numbered in the order in which the structure lists them."], "caution": "The crystal's structure or ground state is in some doubt; see the notes after the results.", "values": {"formation_energy_with_its_atom_put_in_its_element_eV": null, "element_as": null, "change_of_net_moment_muB": null}, "structure": {"cell": {"a": 3.744, "c": 8.24}, "sites": [["V", "2a", 0, 0, 0], ["Al", "2b", 0, 0, 0.5], ["Al", "4d", 0, 0.5, 0.25]], "relaxed_in": "r²SCAN", "starting_structure": "a calculated one from the Materials Project"}, "ground_state": {"method": "r²SCAN", "program": "dft", "energy_above_hull_meV_per_atom": 0, "magnetic_order": "none"}, "notes_on_the_results": {"notes": ["Its energy isn't settled. It changes the moments of atoms over 5.3 Å away by up to 0.4 μB, so either its own holes or electrons have settled far from it, or the whole supercell has turned magnetic. In a supercell of 64 atoms that repeats every 10.6 Å, the calculation gave 2.16 eV for the vacancy on Al1, against fcc Al (space group Fm-3m). The cell's net moment changed by 3.29 μB. A lone vacancy's energy in this crystal may be very different, so nothing here counts as a value. A learned potential (PET-OMat) gave DFT its first guess.", "The remaining notes are on the crystal's structure and ground state.", "The ground state's bands, in r²SCAN, touch or overlap only slightly, and that functional can close a real gap."]}, "run_times": {"this_property": ["The learned potential PET-OMat, relaxations of a supercell with a vacancy (63 atoms, 2 defect positions): 30 s on 16 vCPUs (Intel Xeon).", "r²SCAN relaxation in a fixed cell, 5 runs (16 k-points): from 33 s (63 atoms, 4 steps) to 1.8 min (63 atoms, spin-polarised, 3 steps) on 16 vCPUs, summing to 5.9 min.", "r²SCAN single point, 7 runs (63 atoms, spin-polarised): from 38 s (16 k-points) to 4.0 min (200 k-points) on 16 vCPUs, summing to 9.4 min.", "r²SCAN single point, 2 runs (4 atoms): 1 s (256 k-points) and 5 s (3,200 k-points) on 4 vCPUs (AMD EPYC).", "Together these used 4.2 vCPU-hours.", "Its runs, timed or not, include those on the perfect crystal, but not any shared ones behind its element's energy."]}}